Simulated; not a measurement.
{"formula": "ZnTiF6", "space_group": "R-3", "property": "point defect", "of": {"defect": "Nb on Ti's site"}, "method": {"name": "r²SCAN supercell at one k-point, searched from several starting structures in PBEsol, relaxed in VASP, given its energies by single points in our DFT code, corrected for its size, and set against HSE06's band edges", "program": "VASP 6.6.1 for the supercells' structures, with our DFT code for their energies, our DFT code for the band edges and the permittivity, and pydefect 0.10.1 for the correction", "known_error": "Twenty donors' levels were 0.15 eV from measured ones on average, but the seven deeper than 0.1 eV were 0.4 off and the worst 1.4; formation energies were 0.5 eV off for Schottky and Frenkel pairs, nearly all in halides, and a like calculation of neutral oxygen vacancies was 0.8 eV off. All those tests but the oxygen vacancies' had VASP's energies for the supercells, and not our DFT code's. The cells weren't relaxed again in our DFT code, which would usually change the energies only slightly. A capture's relaxation and emission peak are more sensitive to that."}, "notes": ["Charges from +1 to −1 were calculated, in a supercell of 64 atoms whose images lie 10.3 Å apart. There, at one mean-value k-point, away from Γ, VASP relaxed eleven defect structures with PBEsol, and then, with r²SCAN, the best at each charge that the defect held. A relaxation stops, often at its first step in the second functional, once it is predicted to gain under 4 meV more in the first or 8 meV in the second, and that gain is counted. One that runs out of steps may have up to 50 meV left. The size correction (after Kumagai and Oba) uses a static permittivity of 8.3 to 9.2 by axis.", "The remaining notes are on the crystal's structure and ground state.", "The gap of a halide in r²SCAN is typically 25 to 35% too narrow, by our tests."], "caution": "Some of these results are doubtful; see the notes after them.", "values": {"host_band_gap_eV": 6.54, "stable_charges": [1, 0], "further_charges_may_be_stable": true, "transition_levels": [{"charges": "+1/0", "above_valence_band_eV": 5.53, "below_conduction_band_eV": 1.02}], "formation_energy_with_fermi_level_at_valence_band_top_eV": {"+1": -5.26, "0": 0.26}, "formation_energy_with_fermi_level_in_mid_gap_eV": -1.99, "growth_for_these_energies": {"favours_the_defect": "most", "chemical_potentials_from_elements_at_0_K_eV": {"Nb": -0.93, "Ti": -3.07}, "in_equilibrium_with": ["solid ZnF₂ from the Materials Project", "solid Nb₂F₅ from the Materials Project", "solid ZnNb₂F₁₂ (structure by analogy)"]}, "unpaired_electrons": {"+1": 0, "0": 1}, "capture_of_a_carrier": {"charge_before": 0, "captures": "hole", "zero_phonon_line_eV": 5.52, "relaxation_energy_eV": null, "mean_phonon_energy_meV": null, "huang_rhys_factor": null, "classical_barrier_to_nonradiative_capture_eV": null, "emission_peak_if_radiative_eV": null, "emission_width_at_300_K_eV": null}}, "structure": {"cell": {"a": 5.147, "c": 13.513}, "sites": [["Zn", "3a", 0, 0, 0], ["Ti", "3b", 0, 0, 0.5], ["F", "18f", 0.0135, 0.4004, 0.2468]], "relaxed_in": "r²SCAN", "starting_structure": "a calculated one from the Materials Project"}, "ground_state": {"method": "r²SCAN", "program": "our DFT code", "energy_above_hull_meV_per_atom": 0, "magnetic_order": "none"}, "notes_on_the_results": {"notes": ["Aligned by the mean electrostatic potential, HSE06's valence-band top lies 1.31 eV below r²SCAN's, and its conduction-band bottom 0.67 eV above r²SCAN's, whose gap is 4.56 eV with the supercell's settings. Unless it is said below, a deep level stays put while those edges move, so its depth changes by that edge's shift.", "The formation energies and levels are from single points in our DFT code with r²SCAN, at the same k-point, on the structures that VASP relaxed: the perfect cell's and the defect's at charges of +1 and 0. The elements' energies are our DFT code's too, as the chemical potentials are. The structures, the spins, the orbitals that decide which states count and the relaxation that follows a capture are VASP's. So are r²SCAN's own gap and band edges above, and the energy by which the perfect crystal traps a carrier, which therefore compares only roughly with the energies here. Any other structure's energy is VASP's, plus the two codes' difference at the nearest of those charges.", "At a charge of +1, it has 6 F at 1.92 Å, where Ti had 6 F at 1.87 Å. At a charge of 0, with one unpaired electron and 86% of the atoms' spin on one Nb, it has 6 F at 1.99 to 2.02 Å, where Ti had 6 F at 1.87 Å.", "At a charge of 0 the defect can capture a hole from the valence-band top, which frees 5.52 eV. The energy that the atoms then give to phonons is too sensitive to the small forces that were left on the initial structure, so it isn't given, and nor is what follows from it. Any error in HSE06's gap passes into these energies. Transitions within Nb's own d or f shells weren't calculated. The hole is taken from its band's edge, though by this method it first traps itself in this crystal, by 1.22 eV, which would lower the zero-phonon line by as much.", "Where Nb has a partly filled d or f shell, its levels are less sure, since r²SCAN misplaces such a shell. At a charge of −1 the extra electrons spread widely from each of the search's usual starting structures that settled in PBEsol, whose conduction band lies too low. A DX centre isn't ruled out.", "These further numbers aren't settled. A state at a charge of −1 isn't counted, since some of the charge is in a band. If it is counted, then by r²SCAN's own states, at +1, 0 and −1, (0/−1) lies 0.01 eV below the conduction-band bottom. A carrier in a wide orbital is counted from its band edge there, and moves with it from r²SCAN to HSE06. The energy of so spread an electron depends on the cell. At its one k-point, the perfect crystal's lowest empty level lies 0.00 eV above the conduction-band bottom.", "F₂ is taken as no richer than at 1000 K and 1 bar, and all else is at 0 K. With the Fermi level less than 5.26 eV above the valence-band top its energy is below zero, so it would form until it had pushed the Fermi level back.", "Only the nearest neighbours are listed, so longer bonds may be left out. HSE06 often makes so wide a gap too narrow, by a few tenths of an eV or, in the widest, by over 2 eV, so levels may lie further from one edge or both than is given, and one just inside the true gap may be missed. The edges' error also passes into the formation energies of charged states, and of those with a shallow or localised carrier.", "The remaining notes are on the crystal's structure and ground state.", "An estimate puts this formula's other structure higher. It rests on a stored DFT result in ABINIT's r²SCAN, shifted by a fit to the scale of our DFT code's r²SCAN. Only the shift depends on a structure that a learned potential relaxed."]}, "run_times": {"this_property": ["Our DFT code, r²SCAN single point (8 atoms, 98 k-points): 4 s on 4 vCPUs (AMD EPYC).", "Our DFT code, HSE06 single point (8 atoms, 4×4×4 k-mesh): 8 s on 16 vCPUs (AMD EPYC).", "Our DFT code, r²SCAN single point with band energies (8 atoms, 6×6×6 k-mesh, bands at 4 k-points): 6 s on 4 vCPUs (Intel Xeon).", "Our DFT code, r²SCAN DFPT Γ-point phonons, permittivity and Born charges with their ground state (8 atoms, 98 k-points, further k-points of its own for the field's response): 15 s on 16 vCPUs (AMD EPYC).", "pydefect, finite-size charge corrections, 13 runs: 2 to 3 s each on 4 vCPUs, summing to 30 s.", "Our DFT code, r²SCAN single point, 3 runs (64 atoms, 1 k-point): from 25 s (charged cell) to 1.9 min (spin-polarised) on 4 vCPUs (Intel Xeon), summing to 2.8 min.", "Its runs, timed or not, include those on the perfect crystal, and any on an element, but not those behind its hull of competing phases."]}}